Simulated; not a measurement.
{"formula": "Pt5Zn2Ge", "space_group": "Pbam", "property": "Bader charges", "method": {"name": "r²SCAN, with Bader's analysis of the density", "program": "our DFT code", "known_error": "In our tests on over 100 crystals, our DFT code's and VASP's mean charges of an element differed by 0.01 e in the median, and by about 0.3 e at most, in perchlorates, where our DFT code's match a calculation with all the electrons."}, "notes": ["A Bader charge is not an oxidation state: in a salt it's usually smaller, and in an alloy it also counts how the atoms share the space.", "Our own script averages the atoms' charges, and gives any maximum of the density on a bond between two like atoms of a non-metal or metalloid to those atoms.", "Electrons between the atoms, as in an electride, count as an atom's unless the density has a maximum there.", "The values leave out spin–orbit coupling."], "structure": {"cell": {"a": 5.519, "b": 10.621, "c": 4.004}, "sites": [["Pt", "2a", 0, 0, 0], ["Pt", "4g", 0.0717, 0.2645, 0], ["Pt", "4h", 0.1959, 0.6049, 0.5], ["Zn", "4h", 0.1658, 0.8556, 0.5], ["Ge", "2c", 0, 0.5, 0]], "relaxed_in": "r²SCAN", "starting_structure": "a calculated one from the Alexandria database"}, "values": {"mean_charges_e": {"Pt": -0.46, "Zn": 0.76, "Ge": 0.77}, "mean_basin_volumes_Å3": {"Pt": 17.3, "Zn": 9.8, "Ge": 11.3}}, "ground_state": {"method": "r²SCAN", "program": "our DFT code", "energy_above_hull_meV_per_atom": 0, "magnetic_order": "none"}, "run_times": {"this_property": ["Our DFT code, r²SCAN single point with Bader charges (16 atoms, 378 k-points): 25 s on 16 vCPUs (AMD EPYC)."]}}